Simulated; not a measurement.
{"formula": "K2Pb4Si8O21", "space_group": "P-1", "property": "electric field gradients and quadrupole couplings", "method": {"name": "r²SCAN", "program": "dft", "known_error": "In our tests on 74 crystals, 83 quadrupole couplings of various elements lay typically 10% from the measured ones, and within 25% four times in five, though small ones can be far off."}, "notes": ["The gradients are for atoms at rest. Vzz is the tensor's principal value of largest size. A coupling is the size of eQVzz/h, for the isotope's tabulated quadrupole moment Q (Stone, IAEA, INDC(NDS)-0833, 2021). A site's number counts its element's sites in the structure's order.", "Spin–orbit coupling is left out, which can move the gradients at and beside Pb. In our tests it moved some heavy elements' by next to nothing, and Bi's in Bi₂Se₃ by over half.", "We haven't compared a gradient at Pb1 and Pb2 with measurement, so the known error doesn't cover it.", "The remaining notes are on the crystal's structure and ground state.", "The gap in r²SCAN is typically 20 to 30% too narrow, by our tests.", "With spin–orbit coupling a gap in r²SCAN is usually too narrow, so it needn't be nearer the real one than the gap without."], "caution": "Some of these results are doubtful; see the notes after them.", "structure": {"cell": {"a": 6.898, "b": 7.376, "c": 12.129, "alpha": 86.56, "beta": 110.5, "gamma": 113.64}, "sites": [["K", "2i", 0.2213, 0.7084, 0.9385], ["Pb", "2i", 0.1266, 0.704, 0.3346], ["Pb", "2i", 0.1834, 0.1858, 0.4331], ["Si", "2i", 0.1555, 0.2065, 0.9627], ["Si", "2i", 0.3231, 0.1361, 0.7808], ["Si", "2i", 0.3811, 0.4214, 0.2198], ["Si", "2i", 0.3892, 0.8443, 0.6605], ["O", "1a", 0, 0, 0], ["O", "2i", 0.0157, 0.3122, 0.8717], ["O", "2i", 0.0855, 0.1071, 0.6801], ["O", "2i", 0.1646, 0.3276, 0.2579], ["O", "2i", 0.1564, 0.8084, 0.5539], ["O", "2i", 0.3223, 0.1513, 0.9145], ["O", "2i", 0.3245, 0.3588, 0.0817], ["O", "2i", 0.383, 0.0218, 0.3641], ["O", "2i", 0.3887, 0.9486, 0.778], ["O", "2i", 0.4035, 0.6299, 0.7003], ["O", "2i", 0.4733, 0.6644, 0.2332]], "relaxed_in": "r²SCAN", "starting_structure": "a guess, made by putting other elements into another crystal's structure, and relaxing or resizing it with learned potentials"}, "values": {"sites": {"K": {"Vzz_1e21_V_per_m2": 1.91, "asymmetry": 0.46, "Vzz_axis": "at 72° to its shortest bond (to O)", "isotope": "39K", "quadrupole_coupling_size_MHz": 2.78, "highest_NQR_line_MHz": 1.44}, "Pb1": {"Vzz_1e21_V_per_m2": -28.4, "asymmetry": 0.85}, "Pb2": {"Vzz_1e21_V_per_m2": -22.1, "asymmetry": 0.6}, "Si1": {"Vzz_1e21_V_per_m2": -3.24, "asymmetry": 0.1}, "Si2": {"Vzz_1e21_V_per_m2": -1.54, "asymmetry": 0.64}, "Si3": {"Vzz_1e21_V_per_m2": -2.85, "asymmetry": 0.19}, "Si4": {"Vzz_1e21_V_per_m2": -3.59, "asymmetry": 0.51}, "O1": {"Vzz_1e21_V_per_m2": 9.65, "asymmetry": 0.11, "isotope": "17O", "quadrupole_coupling_size_MHz": 5.97, "highest_NQR_line_MHz": 1.79}, "O2": {"Vzz_1e21_V_per_m2": 4.97, "asymmetry": 0.5, "isotope": "17O", "quadrupole_coupling_size_MHz": 3.08, "highest_NQR_line_MHz": 0.884}, "O3": {"Vzz_1e21_V_per_m2": -6.05, "asymmetry": 0.58, "isotope": "17O", "quadrupole_coupling_size_MHz": 3.74, "highest_NQR_line_MHz": 1.06}, "O4": {"Vzz_1e21_V_per_m2": 5.09, "asymmetry": 0.67, "isotope": "17O", "quadrupole_coupling_size_MHz": 3.15, "highest_NQR_line_MHz": 0.881}, "O5": {"Vzz_1e21_V_per_m2": 4.13, "asymmetry": 0.51, "isotope": "17O", "quadrupole_coupling_size_MHz": 2.56, "highest_NQR_line_MHz": 0.733}, "O6": {"Vzz_1e21_V_per_m2": 7.53, "asymmetry": 0.44, "isotope": "17O", "quadrupole_coupling_size_MHz": 4.66, "highest_NQR_line_MHz": 1.35}, "O7": {"Vzz_1e21_V_per_m2": 8.66, "asymmetry": 0.15, "isotope": "17O", "quadrupole_coupling_size_MHz": 5.36, "highest_NQR_line_MHz": 1.6}, "O8": {"Vzz_1e21_V_per_m2": -5.74, "asymmetry": 0.97, "isotope": "17O", "quadrupole_coupling_size_MHz": 3.55, "highest_NQR_line_MHz": 0.944}, "O9": {"Vzz_1e21_V_per_m2": 7.18, "asymmetry": 0.62, "isotope": "17O", "quadrupole_coupling_size_MHz": 4.44, "highest_NQR_line_MHz": 1.25}, "O10": {"Vzz_1e21_V_per_m2": 7.6, "asymmetry": 0.32, "isotope": "17O", "quadrupole_coupling_size_MHz": 4.71, "highest_NQR_line_MHz": 1.38}, "O11": {"Vzz_1e21_V_per_m2": 8.22, "asymmetry": 0.33, "isotope": "17O", "quadrupole_coupling_size_MHz": 5.09, "highest_NQR_line_MHz": 1.49}}}, "ground_state": {"method": "r²SCAN", "program": "dft", "energy_above_hull_meV_per_atom": 0, "magnetic_order": "none"}, "notes_on_the_results": {"notes": ["Where the asymmetry is near 1, Vzz's sign and axis say little.", "The remaining notes are on the crystal's structure and ground state.", "The crystal's relaxation moved far from the starting structure."]}, "run_times": {"this_property": ["r²SCAN single point with electric field gradients (35 atoms, 90 k-points): 26 s on 16 vCPUs (Intel Xeon)."]}}